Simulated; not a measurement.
{"formula": "SrCo(PO4)2", "space_group": "P-1", "property": "electric field gradients and quadrupole couplings", "method": {"name": "r²SCAN+U (U = 2.3 eV on Co)", "program": "dft", "known_error": "In our tests on 74 crystals, none a known magnet or with a U, 83 quadrupole couplings lay typically 10% from the measured ones, but small ones can be far off, and in four salts with nearly degenerate d orbitals Fe's Mössbauer splittings were mostly 1.6 to 3 times too large."}, "notes": ["The gradients are for atoms at rest. Vzz is the tensor's principal value of largest size. A coupling is the size of eQVzz/h, for the isotope's tabulated quadrupole moment Q (Stone, IAEA, INDC(NDS)-0833, 2021). A site's number counts its element's sites in the structure's order.", "The gradients are those of the magnetic state, whose order, uneven filling of the orbitals or slight distortion can give a site a gradient or an asymmetry that the structure's symmetry forbids. Where it makes a site's atoms differ, the largest is given. An NQR line leaves out the hyperfine field of that order, which would split it.", "The remaining notes are on the crystal's structure and ground state.", "In our tests on oxides, the gap in r²SCAN with a U missed measured ones by 0.5 eV on average, and was about as often too wide as too narrow.", "r²SCAN+U can choose the wrong magnetic order, or give one to a crystal that really has none."], "caution": "Some of these results are doubtful; see the notes after them.", "structure": {"cell": {"a": 5.95, "b": 6.933, "c": 8.757, "alpha": 109.56, "beta": 102.77, "gamma": 101.27}, "sites": [["Sr", "2i", 0.2341, 0.2192, 0.4391], ["Co", "2i", 0.1984, 0.821, 0.0413], ["P", "2i", 0.1047, 0.5872, 0.2746], ["P", "2i", 0.3489, 0.0332, 0.8031], ["O", "2i", 0.0682, 0.3984, 0.1009], ["O", "2i", 0.1078, 0.45, 0.663], ["O", "2i", 0.1386, 0.7968, 0.2388], ["O", "2i", 0.1518, 0.9406, 0.8721], ["O", "2i", 0.2228, 0.012, 0.6276], ["O", "2i", 0.3363, 0.5875, 0.3905], ["O", "2i", 0.4487, 0.083, 0.1948], ["O", "2i", 0.4876, 0.7396, 0.0674]], "relaxed_in": "r²SCAN+U (U = 2.3 eV on Co)", "starting_structure": "a calculated one from the Alexandria database"}, "values": {"sites": {"Sr": {"Vzz_1e21_V_per_m2": 4.46, "asymmetry": 0.22, "isotope": "87Sr", "quadrupole_coupling_size_MHz": 32.9, "highest_NQR_line_MHz": 5.46}, "Co": {"Vzz_1e21_V_per_m2": 13.9, "asymmetry": 0.23, "Vzz_axis": "towards a neighbouring O", "isotope": "59Co", "quadrupole_coupling_size_MHz": 141, "highest_NQR_line_MHz": 30.0}, "P1": {"Vzz_1e21_V_per_m2": -3.83, "asymmetry": 0.83}, "P2": {"Vzz_1e21_V_per_m2": -3.67, "asymmetry": 0.46}, "O1": {"Vzz_1e21_V_per_m2": 9.88, "asymmetry": 0.82, "isotope": "17O", "quadrupole_coupling_size_MHz": 6.12, "highest_NQR_line_MHz": 1.67}, "O2": {"Vzz_1e21_V_per_m2": 6.51, "asymmetry": 0.43, "isotope": "17O", "quadrupole_coupling_size_MHz": 4.03, "highest_NQR_line_MHz": 1.17}, "O3": {"Vzz_1e21_V_per_m2": 9.64, "asymmetry": 0.69, "isotope": "17O", "quadrupole_coupling_size_MHz": 5.97, "highest_NQR_line_MHz": 1.66}, "O4": {"Vzz_1e21_V_per_m2": 9.07, "asymmetry": 0.64, "isotope": "17O", "quadrupole_coupling_size_MHz": 5.61, "highest_NQR_line_MHz": 1.58}, "O5": {"Vzz_1e21_V_per_m2": 7.27, "asymmetry": 0.07, "isotope": "17O", "quadrupole_coupling_size_MHz": 4.5, "highest_NQR_line_MHz": 1.35}, "O6": {"Vzz_1e21_V_per_m2": 6.3, "asymmetry": 0.61, "isotope": "17O", "quadrupole_coupling_size_MHz": 3.9, "highest_NQR_line_MHz": 1.1}, "O7": {"Vzz_1e21_V_per_m2": -9.9, "asymmetry": 0.54, "isotope": "17O", "quadrupole_coupling_size_MHz": 6.13, "highest_NQR_line_MHz": 1.75}, "O8": {"Vzz_1e21_V_per_m2": -6.93, "asymmetry": 0.89, "isotope": "17O", "quadrupole_coupling_size_MHz": 4.29, "highest_NQR_line_MHz": 1.15}}}, "ground_state": {"method": "r²SCAN+U", "program": "dft", "energy_above_hull_meV_per_atom": 161, "magnetic_order": "antiferromagnetic"}, "notes_on_the_results": {"notes": ["By Löwdin's projections, Co's d orbitals hold 6.91 electrons, and dxy + dx²−y² − (dxz + dyz)/2 − dz² is +0.54, with z along the axis of Vzz. These counts move charge from anions to cations, so they compare only between sites with like neighbours, and to about 0.03 electron. A positive imbalance makes Vzz more positive, but uneven p orbitals, which aren't counted, often outweigh it.", "Where the asymmetry is near 1, Vzz's sign and axis say little.", "The remaining notes are on the crystal's structure and ground state.", "The electrons with a U may settle in several states, and this is the lowest that a search found in this cell."]}, "run_times": {"this_property": ["r²SCAN+U single point with electric field gradients (24 atoms, 140 k-points, spin-polarised): 1.9 min on 16 vCPUs (AMD EPYC).", "r²SCAN+U single point (24 atoms, 140 k-points, spin-polarised): 2.8 min on 16 vCPUs (Intel Xeon).", "Together these used 76 vCPU-minutes."]}}